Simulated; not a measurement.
{"material": "PdSn₄ on 4H-SiC(0001)", "family": "contacts to silicon carbide", "design": {"semiconductor": "4H-SiC", "face": "(0001)", "contact": "PdSn4"}, "name": "PdSn₄ on 4H-SiC(0001)", "semiconductor": "4H-SiC", "semiconductor_face": "(0001)", "contact": "PdSn4", "contact_structure": "relaxed from COD 1536196", "contact_space_group": "Ccce", "spin": "none, so any magnetic order is left out", "terminating_element": null, "segregated_element": null, "method": "Periodic cells of alternating semiconductor and contact, each with two interfaces and its own orientation of the contact, which takes the strain. The learned potential PET-MAD chose each cell's endings and arrangement. Our DFT code then relaxed all but the semiconductor's middle in r²SCAN (PAW, 480 eV). A barrier joins r²SCAN's Fermi level to the bulk's HSE06 band edges through the electrostatic potential in that middle, with spin–orbit coupling in the valence edge. It is the named face's, and the interface energy is the mean of that face's and the opposite one's. The interface energy is against the bulk semiconductor and the strained contact, whose strain energy is the learned potential's, at the chemical potentials given, which are in the middle of any range that is left free, and against the pure element for any added atoms. That with no reservoir has each cell at the potentials that favour it least, of those that the two crystals allow. A relaxation has settled once its forces are under 0.12 eV/Å and the next step promises under 0.03 eV, or once they are under 0.35 eV/Å and two steps have gained under 0.03 eV.", "check_against_measurements": {"summary": "This method failed its comparison with measurements on such contacts. Against 8 published barriers of cleanly laid or reacted contacts on bare 6H-SiC, it was 0.39 eV off (root mean square), and 0.18 eV too high on average. Seven more, on oxygen-covered 3C-SiC, were 0.71 eV too low. Over all 15, the difference between two contacts was 0.51 eV off, which is worse than the 0.41 eV of predicting none, and had the right sign in only 12 of 23 pairs that differ by 0.2 eV or more. Most compounds, and interface energies, are unchecked. The calculated gaps are 0.11 to 0.14 eV under the measured ones in Hara's thesis (Kyoto University). So these values are this method's, and aren't known to be a real contact's.", "properties": {}}, "notes": ["with one cell, the barrier is that of the arrangement found, and another search could give a different one", "on this polar face the barrier is rough, as the potential's slope in the semiconductor's middle is followed in a straight line to the face", "every interface is clean and at 0 K; the search lets the outer 3 to 4 Å of each crystal mix, which for a reactive metal can take up most or all of the contact, as that may be only 11 Å thick", "the search is short and can miss the lowest arrangement, and the barriers have no image lowering or band bending", "the k-mesh is shifted to leave out the zone's centre, so states at a band's very edge aren't sampled; a negative barrier means that the Fermi level lies in the band, and its size is rough", "VASP supplied the band edges' small steps from the k-mesh to the true extrema, and the spin–orbit shift", "the search could add or remove outer atoms, so the element that meets the contact needn't be the one that usually ends this face"], "electron_barrier_eV": 1.54, "hole_barrier_eV": 1.59, "hse06_band_gap_eV": 3.14, "interface_energy_J_per_m2": 1.44, "interface_energy_with_no_reservoir_J_per_m2": 1.67, "values_are": "means over the cells", "cells_without_a_result": 0, "barrier_standard_error_eV": 0.27, "barrier_standard_error_is": "from the 0.27 eV by which such a contact's cells usually scatter", "chemical_potentials_against_the_elements_eV": {"Si": -0.36, "C": -0.36, "Pd": -0.63, "Sn": -0.16}, "cells": [{"contact_face": "(130)", "contact_strains_percent": [-4.4, -5.9], "area_angstrom2": 65.5, "formula": "C72Pd11Si72Sn32", "electron_barrier_eV": 1.54, "hole_barrier_eV": 1.59, "interface_energy_J_per_m2": 1.44, "rough_electron_barrier_at_the_opposite_face_eV": 2.31, "k_mesh": [4, 4, 1], "largest_force_eV_per_angstrom": 0.112, "relaxation_settled": true, "thickest_mixed_layer_angstrom": 0.0, "contact_atoms": 43, "contact_atoms_over_3.6_angstrom_from_the_semiconductors": 27, "structure_from_the_learned_potential": {"lattice_angstrom": [[6.152, 0.0, 0.0], [0.0, 10.655, 0.0], [1.493, 1.039, 38.247]], "species": ["Sn", "Sn", "Pd", "Sn", "Sn", "Pd", "Pd", "Sn", "Sn", "Sn", "Sn", "C", "C", "C", "C", "C", "C", "C", "C", "Si", "Si", "Si", "Si", "Si", "Si", "Si", "Si", "C", "C", "C", "C", "C", "C", "C", "C", "Si", "Si", "Si", "Si", "Si", "Si", "Si", "Si", "C", "C", "C", "C", "C", "C", "C", "C", "Si", "Si", "Si", "Si", "Si", "Si", "Si", "Si", "C", "C", "C", "C", "C", "C", "C", "C", "Si", "Si", "Si", "Si", "Si", "Si", "Si", "Si", "C", "C", "C", "C", "C", "C", "C", "C", "Si", "Si", "Si", "Si", "Si", "Si", "Si", "Si", "C", "C", "C", "C", "C", "C", "C", "C", "Si", "Si", "Si", "Si", "Si", "Si", "Si", "Si", "C", "C", "C", "C", "C", "C", "C", "C", "Si", "Si", "Si", "Si", "Si", "Si", "Si", "Si", "C", "C", "C", "C", "C", "C", "C", "C", "Si", "Si", "Si", "Si", "Si", "Si", "Si", "Si", "C", "C", "C", "C", "C", "C", "C", "C", "Si", "Si", "Si", "Si", "Si", "Si", "Si", "Si", "Sn", "Sn", "Sn", "Sn", "Pd", "Pd", "Sn", "Pd", "Sn", "Pd", "Sn", "Sn", "Sn", "Sn", "Pd", "Sn", "Sn", "Sn", "Sn", "Pd", "Sn", "Sn", "Sn", "Sn", "Pd", "Sn", "Sn", "Sn", "Sn", "Pd", "Sn", "Sn"], "cartesian_positions_angstrom": [[2.945, 7.474, -14.966], [6.092, 7.971, -14.853], [4.652, 5.438, -14.471], [4.686, 2.755, -12.749], [1.535, 2.683, -12.667], [4.582, 7.895, -12.634], [1.532, 7.956, -12.613], [3.086, 10.182, -12.562], [6.159, 10.342, -12.545], [2.962, 5.509, -12.466], [0.114, 5.604, -12.447], [4.614, 2.673, -10.434], [1.537, 2.664, -10.396], [4.607, 7.982, -10.388], [1.532, 7.99, -10.383], [3.077, 10.643, -10.375], [-0.003, 10.645, -10.339], [3.073, 5.328, -10.303], [-0.002, 5.331, -10.299], [3.078, 1.773, -9.838], [-0.002, 1.775, -9.82], [3.072, 7.131, -9.783], [4.613, 9.741, -9.782], [1.535, 9.749, -9.778], [6.145, 7.135, -9.775], [4.612, 4.43, -9.774], [1.535, 4.425, -9.753], [3.078, 1.774, -7.908], [-0.004, 1.778, -7.897], [4.612, 4.432, -7.872], [4.611, 9.762, -7.87], [3.073, 7.106, -7.865], [1.536, 4.43, -7.86], [1.539, 9.764, -7.869], [6.15, 7.108, -7.862], [4.612, 0.886, -7.267], [1.539, 0.888, -7.27], [4.612, 6.217, -7.252], [1.537, 6.217, -7.249], [3.077, 3.542, -7.253], [-0.003, 3.544, -7.248], [3.076, 8.878, -7.245], [-0.001, 8.88, -7.245], [3.076, 8.88, -5.343], [0.0, 8.88, -5.343], [4.613, 0.89, -5.356], [3.076, 3.548, -5.35], [1.539, 0.89, -5.358], [-0.001, 3.548, -5.347], [4.613, 6.213, -5.347], [1.538, 6.213, -5.346], [4.614, 9.768, -4.731], [1.538, 9.768, -4.731], [0.0, 1.774, -4.732], [4.613, 4.438, -4.73], [3.076, 1.775, -4.732], [1.538, 4.437, -4.73], [0.0, 7.102, -4.73], [3.075, 7.103, -4.73], [4.614, 9.767, -2.836], [1.538, 9.767, -2.836], [0.0, 1.776, -2.836], [4.614, 4.44, -2.836], [3.076, 1.776, -2.836], [1.538, 4.44, -2.836], [0.0, 7.103, -2.836], [3.076, 7.103, -2.836], [0.0, 0.0, -2.205], [3.076, 0.0, -2.205], [1.538, 2.664, -2.205], [0.0, 5.327, -2.205], [4.614, 2.664, -2.205], [3.076, 5.327, -2.205], [1.538, 7.991, -2.205], [4.614, 7.991, -2.205], [0.0, 0.0, -0.312], [3.076, 0.0, -0.312], [1.538, 2.664, -0.312], [0.0, 5.327, -0.312], [4.614, 2.664, -0.312], [3.076, 5.327, -0.312], [1.538, 7.991, -0.312], [4.614, 7.991, -0.312], [4.614, 9.767, 0.312], [1.538, 9.767, 0.312], [0.0, 1.776, 0.312], [4.614, 4.44, 0.312], [3.076, 1.776, 0.312], [1.538, 4.44, 0.312], [0.0, 7.103, 0.312], [3.076, 7.103, 0.312], [4.614, 9.767, 2.199], [1.538, 9.767, 2.199], [0.0, 1.776, 2.199], [4.614, 4.44, 2.199], [3.076, 1.776, 2.199], [1.538, 4.44, 2.199], [0.0, 7.103, 2.199], [3.076, 7.103, 2.199], [3.076, 8.879, 2.83], [0.0, 8.879, 2.83], [4.614, 0.888, 2.83], [3.076, 3.552, 2.83], [1.538, 0.888, 2.83], [0.0, 3.552, 2.83], [4.614, 6.215, 2.83], [1.538, 6.215, 2.83], [3.076, 8.88, 4.726], [0.001, 8.88, 4.727], [4.614, 0.889, 4.727], [3.076, 3.552, 4.728], [1.539, 0.89, 4.728], [0.0, 3.554, 4.73], [4.615, 6.214, 4.728], [1.538, 6.214, 4.728], [4.614, 9.769, 5.347], [1.539, 9.769, 5.349], [0.0, 1.778, 5.349], [4.612, 4.438, 5.352], [3.077, 1.777, 5.35], [1.54, 4.438, 5.352], [0.001, 7.104, 5.346], [3.076, 7.103, 5.344], [0.001, 1.781, 7.238], [3.077, 1.778, 7.24], [4.614, 9.77, 7.237], [1.54, 9.77, 7.242], [3.077, 7.104, 7.233], [0.002, 7.105, 7.238], [4.61, 4.436, 7.25], [1.543, 4.437, 7.251], [-0.001, 0.011, 7.863], [-0.001, 5.327, 7.852], [3.078, 10.664, 7.869], [4.61, 7.993, 7.86], [1.54, 2.652, 7.885], [1.545, 7.992, 7.866], [4.614, 2.653, 7.886], [3.078, 5.34, 7.876], [-0.004, 0.017, 9.756], [3.08, 10.664, 9.77], [6.145, 5.323, 9.758], [4.611, 7.992, 9.751], [1.54, 2.644, 9.788], [4.612, 2.645, 9.788], [1.545, 7.989, 9.762], [3.075, 5.358, 9.792], [1.543, 4.437, 10.335], [4.621, 9.763, 10.36], [1.53, 9.773, 10.348], [4.6, 4.428, 10.36], [6.152, 7.112, 10.348], [-0.0, 1.768, 10.502], [3.079, 1.767, 10.508], [3.082, 7.142, 10.508], [1.426, 3.955, 12.883], [4.606, 10.049, 13.002], [4.636, 4.148, 12.975], [1.538, 9.884, 12.95], [3.104, 1.746, 12.986], [6.116, 1.688, 12.998], [5.889, 6.968, 12.96], [3.203, 7.511, 12.92], [1.793, 6.448, 14.956], [2.918, 3.966, 15.088], [1.63, 1.398, 15.305], [4.83, 2.102, 15.549], [4.338, 8.303, 15.497], [1.467, 9.163, 16.622], [6.166, 6.809, 16.985], [0.937, 4.156, 17.023], [4.156, 5.004, 17.263], [5.042, 0.138, 17.762], [1.94, 1.18, 18.374], [3.016, 9.374, 18.897], [1.953, 6.806, 18.922], [4.955, 7.534, 19.307], [4.131, 3.064, 19.489], [1.015, 3.771, 20.09], [6.041, 1.28, 20.18], [0.901, 9.458, 20.538], [3.999, 10.459, 21.175], [4.917, 5.642, 21.559], [1.913, 6.193, 21.906], [3.062, 3.74, 21.9], [1.594, 1.517, 22.425], [4.859, 2.18, 23.11]]}, "structure_relaxed_in_r2scan": {"lattice_angstrom": [[6.152, 0.0, 0.0], [0.0, 10.655, 0.0], [1.491, 1.1, 38.178]], "species": ["Sn", "Sn", "Pd", "Sn", "Sn", "Pd", "Pd", "Sn", "Sn", "Sn", "Sn", "C", "C", "C", "C", "C", "C", "C", "C", "Si", "Si", "Si", "Si", "Si", "Si", "Si", "Si", "C", "C", "C", "C", "C", "C", "C", "C", "Si", "Si", "Si", "Si", "Si", "Si", "Si", "Si", "C", "C", "C", "C", "C", "C", "C", "C", "Si", "Si", "Si", "Si", "Si", "Si", "Si", "Si", "C", "C", "C", "C", "C", "C", "C", "C", "Si", "Si", "Si", "Si", "Si", "Si", "Si", "Si", "C", "C", "C", "C", "C", "C", "C", "C", "Si", "Si", "Si", "Si", "Si", "Si", "Si", "Si", "C", "C", "C", "C", "C", "C", "C", "C", "Si", "Si", "Si", "Si", "Si", "Si", "Si", "Si", "C", "C", "C", "C", "C", "C", "C", "C", "Si", "Si", "Si", "Si", "Si", "Si", "Si", "Si", "C", "C", "C", "C", "C", "C", "C", "C", "Si", "Si", "Si", "Si", "Si", "Si", "Si", "Si", "C", "C", "C", "C", "C", "C", "C", "C", "Si", "Si", "Si", "Si", "Si", "Si", "Si", "Si", "Sn", "Sn", "Sn", "Sn", "Pd", "Pd", "Sn", "Pd", "Sn", "Pd", "Sn", "Sn", "Sn", "Sn", "Pd", "Sn", "Sn", "Sn", "Sn", "Pd", "Sn", "Sn", "Sn", "Sn", "Pd", "Sn", "Sn", "Sn", "Sn", "Pd", "Sn", "Sn"], "cartesian_positions_angstrom": [[2.975, 7.591, -14.906], [6.109, 7.945, -14.842], [4.631, 5.492, -14.512], [4.764, 2.787, -12.639], [1.524, 2.706, -12.653], [4.585, 7.936, -12.606], [1.51, 7.94, -12.571], [3.047, 10.194, -12.526], [6.136, 10.362, -12.555], [2.948, 5.44, -12.488], [0.077, 5.584, -12.445], [4.619, 2.676, -10.406], [1.543, 2.668, -10.397], [4.611, 7.989, -10.382], [1.532, 7.994, -10.368], [3.076, 10.645, -10.366], [-0.001, 10.646, -10.35], [3.075, 5.334, -10.322], [-0.003, 5.334, -10.301], [3.078, 1.773, -9.821], [0.006, 1.772, -9.803], [3.076, 7.127, -9.786], [4.614, 9.746, -9.774], [1.535, 9.752, -9.768], [6.145, 7.13, -9.768], [4.611, 4.44, -9.758], [1.539, 4.43, -9.749], [3.08, 1.774, -7.904], [-0.0, 1.777, -7.896], [4.612, 4.431, -7.87], [4.613, 9.762, -7.873], [3.075, 7.103, -7.875], [1.538, 4.434, -7.865], [1.539, 9.766, -7.87], [6.15, 7.106, -7.866], [4.614, 0.884, -7.261], [1.54, 0.889, -7.262], [4.611, 6.215, -7.249], [1.538, 6.218, -7.248], [3.076, 3.541, -7.247], [-0.001, 3.545, -7.244], [3.075, 8.874, -7.244], [0.0, 8.877, -7.241], [3.076, 8.875, -5.347], [-0.0, 8.877, -5.346], [4.614, 0.886, -5.357], [3.076, 3.545, -5.35], [1.538, 0.886, -5.358], [-0.001, 3.547, -5.348], [4.613, 6.211, -5.35], [1.538, 6.21, -5.349], [4.613, 9.766, -4.728], [1.538, 9.766, -4.729], [0.0, 1.773, -4.73], [4.613, 4.437, -4.728], [3.076, 1.772, -4.73], [1.538, 4.436, -4.728], [-0.0, 7.101, -4.728], [3.075, 7.1, -4.727], [4.614, 9.767, -2.836], [1.538, 9.767, -2.836], [0.0, 1.776, -2.836], [4.614, 4.44, -2.836], [3.076, 1.776, -2.836], [1.538, 4.44, -2.836], [0.0, 7.103, -2.836], [3.076, 7.103, -2.836], [0.0, 0.0, -2.205], [3.076, 0.0, -2.205], [1.538, 2.664, -2.205], [0.0, 5.327, -2.205], [4.614, 2.664, -2.205], [3.076, 5.327, -2.205], [1.538, 7.991, -2.205], [4.614, 7.991, -2.205], [0.0, 0.0, -0.312], [3.076, 0.0, -0.312], [1.538, 2.664, -0.312], [0.0, 5.327, -0.312], [4.614, 2.664, -0.312], [3.076, 5.327, -0.312], [1.538, 7.991, -0.312], [4.614, 7.991, -0.312], [4.614, 9.767, 0.312], [1.538, 9.767, 0.312], [0.0, 1.776, 0.312], [4.614, 4.44, 0.312], [3.076, 1.776, 0.312], [1.538, 4.44, 0.312], [0.0, 7.103, 0.312], [3.076, 7.103, 0.312], [4.614, 9.767, 2.199], [1.538, 9.767, 2.199], [0.0, 1.776, 2.199], [4.614, 4.44, 2.199], [3.076, 1.776, 2.199], [1.538, 4.44, 2.199], [0.0, 7.103, 2.199], [3.076, 7.103, 2.199], [3.076, 8.879, 2.83], [0.0, 8.879, 2.83], [4.614, 0.888, 2.83], [3.076, 3.552, 2.83], [1.538, 0.888, 2.83], [0.0, 3.552, 2.83], [4.614, 6.215, 2.83], [1.538, 6.215, 2.83], [3.078, 8.877, 4.729], [0.002, 8.876, 4.73], [4.615, 0.887, 4.73], [3.077, 3.548, 4.731], [1.54, 0.886, 4.732], [0.002, 3.549, 4.733], [4.614, 6.21, 4.729], [1.541, 6.21, 4.729], [4.615, 9.767, 5.35], [1.54, 9.765, 5.352], [0.002, 1.775, 5.354], [4.613, 4.436, 5.354], [3.078, 1.774, 5.355], [1.542, 4.436, 5.354], [0.003, 7.1, 5.346], [3.077, 7.102, 5.346], [0.003, 1.779, 7.248], [3.078, 1.772, 7.252], [4.617, 9.77, 7.245], [1.541, 9.766, 7.249], [3.079, 7.102, 7.236], [0.005, 7.1, 7.24], [4.611, 4.433, 7.254], [1.544, 4.434, 7.256], [0.004, 0.009, 7.874], [0.0, 5.322, 7.858], [3.079, 10.657, 7.884], [4.614, 7.991, 7.858], [1.542, 2.652, 7.891], [1.547, 7.988, 7.869], [4.614, 2.652, 7.89], [3.08, 5.341, 7.879], [0.005, 0.012, 9.777], [3.081, 10.652, 9.795], [6.149, 5.312, 9.769], [4.619, 7.986, 9.75], [1.544, 2.645, 9.8], [4.613, 2.64, 9.799], [1.551, 7.982, 9.776], [3.082, 5.355, 9.801], [1.551, 4.434, 10.345], [4.629, 9.751, 10.362], [1.534, 9.76, 10.38], [4.601, 4.416, 10.364], [6.156, 7.1, 10.336], [0.002, 1.768, 10.491], [3.079, 1.76, 10.513], [3.097, 7.138, 10.504], [1.434, 3.961, 12.88], [4.595, 10.019, 12.966], [4.627, 4.117, 12.966], [1.495, 9.826, 13.0], [3.091, 1.698, 12.991], [6.123, 1.692, 12.987], [5.828, 6.964, 12.911], [3.165, 7.541, 12.94], [1.742, 6.449, 14.927], [2.928, 4.015, 15.08], [1.611, 1.447, 15.289], [4.77, 2.048, 15.477], [4.291, 8.306, 15.521], [1.428, 9.187, 16.559], [6.168, 6.857, 16.959], [0.995, 4.196, 17.066], [4.225, 4.985, 17.229], [5.032, 0.137, 17.691], [1.999, 1.177, 18.256], [3.004, 9.372, 18.821], [1.94, 6.806, 18.912], [4.94, 7.546, 19.303], [4.157, 3.044, 19.46], [0.975, 3.784, 20.098], [6.118, 1.237, 20.002], [0.923, 9.411, 20.505], [4.013, 10.574, 21.074], [4.881, 5.634, 21.512], [1.893, 6.153, 21.854], [3.049, 3.665, 21.863], [1.503, 1.509, 22.338], [4.895, 2.471, 23.384]]}}], "notes_on_the_results": {"notes": ["the search could add or remove atoms at the chemical potentials given, as if from a reservoir, and the interface energy includes what that gained; had the two crystals been their only source, with pure elements left over, the same cells would give 1.67 J/m², or less if those elements reacted in turn"]}, "run_times": ["structure search with the learned potential PET-MAD (187 atoms): 1,147 s on 16 vCPUs (AMD EPYC).", "r²SCAN relaxation in our DFT code (187 atoms): 141 s on 16 vCPUs (AMD EPYC).", "r²SCAN single point in our DFT code (187 atoms): 693 s on 16 vCPUs (AMD EPYC)."]}